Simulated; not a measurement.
{"formula": "Zr5Si3N", "space_group": "P6_3/mcm", "property": "optical response and colour of a metal", "method": {"name": "r²SCAN", "program": "dft", "known_error": "In our tests on 21 metals, its reflectance near 633 nm missed the measured one by 4 percentage points in the median, but by 19 to 28 in copper, TiN and AuAl₂, and in an earlier test by 38 in VN."}, "notes": ["The spectrum is that of independent particles, without local fields or spin–orbit coupling. The free electrons' damping isn't calculated, but taken as 0.1 eV. The transitions between bands are smeared by 0.1 eV, and their lifetimes, which would smooth peaks and dips, are left out.", "A reflectance is a flat surface's at normal incidence, and the colour is that of its mirror reflection in daylight. They and ε are means over polarisations. The film is free-standing and has that mean ε, and the sunlight is AM1.5G. The sphere is far smaller than the wavelength, and a value for a range is a mean over photon energy.", "The lowest plasmon is taken as the first energy at which ε₁ rises through zero with an ε₂ under 2, or under 5 if that zero is sharp. The strongest peak of energy loss can lie far higher. Over 8 eV ε₁ often grazes zero, so the plasmon can be many eV wide, and another zero could have counted. Its energy hasn't been tested against measurement."], "structure": {"cell": {"a": 7.92, "c": 5.613}, "sites": [["Zr", "4d", "1/3", "2/3", 0], ["Zr", "6g", 0.2335, 0, 0.25], ["Si", "6g", 0.5945, 0, 0.25], ["N", "2b", 0, 0, 0]], "relaxed_in": "r²SCAN", "starting_structure": "a calculated one from the Materials Project"}, "values": {"unscreened_plasma_energy_of_free_electrons_eV": 2.67, "least_unscreened_plasma_energy_over_polarisations_eV": 2.21, "polarisation_of_plasmon_and_onset": "along c", "lowest_plasmon_eV": 17.39, "interband_onset_eV": null, "reflectance_percent": {"450 nm": 48, "550 nm": 47, "633 nm": 48, "650 nm": 48}, "permittivity_at_633_nm": {"ε1": 8.8, "ε2": 19}, "interband_ε2": {"0.5 eV": 42, "0.75 eV": 33, "1 eV": 26, "1.25 eV": 20, "1.5 eV": 17, "2 eV": 19, "3 eV": 17, "5 eV": 12}, "colour_CIELAB": {"L*": 75, "a*": 1, "b*": 0, "C*": 1}, "sunlight_absorbed_by_an_opaque_piece_percent": 50, "daylight_through_a_10_nm_film_percent": 24, "width_of_hyperbolic_range_eV": 0.0, "absorption_of_a_small_sphere_in_water_um2_per_um3": {"400 to 700 nm": 12, "700 to 1350 nm": 5.5}, "mean_interband_ε2_from_800_to_2500_nm": 26}, "ground_state": {"method": "r²SCAN", "program": "dft", "energy_above_hull_meV_per_atom": 0, "magnetic_order": "none"}, "notes_on_the_results": {"notes": ["The free electrons' plasma energy is 2.67 eV (2.2 across c and 3.4 along c). The plasmon is given for light polarised along c, where the crystal conducts best. That polarisation's ε₁ first rises through zero at 0.70 eV, but with an ε₂ of 42 that is too damped to count as a plasmon. The lowest zero that is sharp, or has little loss, is the plasmon at 17.39 eV.", "For light polarised along c, the ε₂ of the transitions between bands is already over 1 at 0.3 eV, the lowest energy that is looked at, so no onset is given. A clear window, in which it stays under 1 just above the plasmon, is looked for only where the plasmon lies under 5 eV.", "At 633 nm, depending on the polarisation, it reflects 47% across c and 50% along c, a contrast of 3 points.", "The absorption of a small sphere of it in water has no strong, clear peak between 0.5 and 5 eV, but rises to 38 μm² per μm³ by 5 eV. The sphere's plasmon needs ε₁ near −3.5 and a small ε₂.", "From 4.73 eV to 5.36 eV, ε₁ is negative for one polarisation and positive for another, and that is the widest of several such stretches. But to count as hyperbolic it has to be larger in size than ε₂ in both, and no such range is 0.05 eV wide. Within that stretch it comes nearest at 4.88 eV, where ε is 3.1 + 11i across c and −2.0 + 13i along c."]}, "run_times": {"this_property": ["r²SCAN single point with independent-particle optics (18 atoms, 288 k-points, 141 empty bands): 82 min on 4 vCPUs (AMD EPYC)."]}}